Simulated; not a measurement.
{"formula": "LiZnPO4·H2O", "space_group": "Pna2_1", "property": "phonon spectrum", "method": {"name": "harmonic phonons by finite displacements in r²SCAN", "program": "The DFT code for the forces and phonopy 4.13 for the interpolation, with our own scripts for the force constants and sums", "known_error": "In our tests of r²SCAN on insulators without moments, the highest optical frequency at Γ, without any longitudinal shift, was typically 1.3% from the measured one (91 crystals) and the entropy at 298 K 1.2% (62), with nine in ten within about 6 and 4%, but one soft polar mode was 30% too low."}, "notes": ["The force constants are from frozen waves at 8 distinct wavevectors, on a superlattice that is at least 9 Å across.", "The LO–TO splitting is from Born charges and ε∞ found by perturbation theory with r²SCAN.", "The optical frequencies at Γ are without the shift of the longitudinal modes.", "On a superlattice under 10 Å across the displacements may be off by 5% or more, since it has few of the long waves on which they rest.", "The sums over the modes are given whether or not the crystal survives to each temperature, and leave out anharmonicity and thermal expansion.", "An instability between the calculated wavevectors could be missed, as could a weak one to a uniform strain.", "The Debye temperature is that of a Debye spectrum with the same mean frequency, and can lie far from the usual one, which rests on the sound waves.", "The dispersion's lines are in the reciprocal axes of the conventional cell, and run from Γ up to the wave that doubles the primitive cell. A point with * is interpolated, which is least sure for the lowest branches, and can make a real mode imaginary. At ζ = 0 the longitudinal modes have their shift for that direction. On a superlattice under 10 Å across, a low mode with * can be off by half or more, as one was in our test of HfVGe. Only the lowest and the highest modes are listed, and … stands for the rest.", "Wavevectors q are in the reciprocal axes of the conventional cell.", "The remaining notes are on the crystal's structure and ground state.", "The gap in r²SCAN is typically 20 to 30% too narrow, by our tests."], "structure": {"cell": {"a": 10.789, "b": 7.946, "c": 4.978}, "sites": [["Li", "4a", 0.1906, 0.1881, 0], ["Zn", "4a", 0.1237, 0.3786, 0.4998], ["H", "4a", -0.0168, 1.0039, 0.6118], ["H", "4a", 0.025, 0.8228, 0.5804], ["P", "4a", 0.1636, 0.5942, 0.9964], ["O", "4a", 0.0221, 0.0904, 0.9874], ["O", "4a", 0.0436, 0.6866, 0.9199], ["O", "4a", 0.1613, 0.4142, 0.8773], ["O", "4a", 0.1788, 0.5794, 0.3039], ["O", "4a", 0.2263, 0.1917, 0.3777]], "relaxed_in": "r²SCAN", "starting_structure": "a calculated one from the Materials Project"}, "values": {"has_imaginary_modes": false, "highest_frequency_cm-1": 3663, "optical_frequencies_at_gamma_cm-1": [44, 53, 79, 79, 86, 88, 99, 103, 106, 109, 113, 115, 121, 126, 131, 132, 134, 136, 139, 157, 169, 173, 181, 182, 186, 194, 199, 217, 225, 226, 227, 229, 233, 234, 236, 254, 263, 268, 276, 289, 297, 299, 299, 351, 360, 361, 370, 378, 378, 389, 391, 398, 406, 414, 418, 427, 437, 455, 461, 469, 475, 480, 486, 487, 494, 513, 522, 523, 531, 553, 557, 565, 581, 606, 607, 610, 613, 625, 627, 627, 633, 659, 660, 664, 665, 704, 715, 780, 787, 970, 971, 972, 973, 1002, 1007, 1017, 1023, 1035, 1040, 1040, 1042, 1046, 1116, 1131, 1144, 1652, 1653, 1663, 1664, 3579, 3580, 3618, 3620, 3646, 3648, 3649, 3650], "highest_longitudinal_frequency_at_gamma_cm-1": 3663, "frequencies_at_zone_boundary_cm-1": {"q = (1/2, 0, 0)": [35, 35, 37, 37, 73, 73, 79, 79, 97, 97, 99, 99, 111, 111, 118, 118, 125, 125, 132, 132, 138, 138, 164, 164, 176, 176, 186, 186, 197, 197, 222, 222, 227, 227, 230, 230, 236, 236, 256, 256, 273, 273, 297, 297, 303, 303, 354, 354, 368, 368, 380, 380, 392, 392, 406, 406, 418, 418, 432, 432, 458, 458, 476, 476, 483, 483, 495, 495, 519, 519, 526, 526, 560, 560, 576, 576, 607, 607, 612, 612, 626, 626, 631, 631, 661, 661, 665, 665, 709, 709, 790, 790, 971, 971, 972, 972, 1004, 1004, 1022, 1022, 1038, 1038, 1043, 1043, 1125, 1125, 1142, 1142, 1652, 1652, 1665, 1665, 3580, 3580, 3620, 3620, 3647, 3647, 3650, 3650], "q = (1/2, 1/2, 0)": [48, 48, 67, 67, 68, 68, 71, 71, 88, 88, 103, 103, 105, 105, 113, 113, 126, 126, 131, 131, 145, 145, 148, 148, 182, 182, 190, 190, 195, 195, 223, 223, 226, 226, 229, 229, 237, 237, 264, 264, 268, 268, 295, 295, 298, 298, 353, 353, 370, 370, 370, 370, 395, 395, 412, 412, 421, 421, 434, 434, 465, 465, 471, 471, 485, 485, 492, 492, 523, 523, 523, 523, 564, 564, 566, 566, 608, 608, 611, 611, 632, 632, 633, 633, 662, 662, 675, 675, 705, 705, 788, 788, 972, 972, 972, 972, 1010, 1010, 1018, 1018, 1037, 1037, 1041, 1041, 1112, 1112, 1141, 1141, 1652, 1652, 1663, 1663, 3580, 3580, 3620, 3620, 3648, 3648, 3656, 3656], "q = (0, 1/2, 0)": [51, 51, 58, 58, 70, 70, 80, 80, 87, 87, 93, 93, 106, 106, 120, 120, 126, 126, 134, 134, 140, 140, 146, 146, 183, 183, 191, 191, 194, 194, 222, 222, 222, 222, 235, 235, 241, 241, 264, 264, 270, 270, 290, 290, 300, 300, 354, 354, 365, 365, 374, 374, 394, 394, 409, 409, 425, 425, 433, 433, 467, 467, 469, 469, 484, 484, 489, 489, 521, 521, 528, 528, 556, 556, 572, 572, 608, 608, 611, 611, 629, 629, 635, 635, 660, 660, 676, 676, 709, 709, 785, 785, 971, 971, 973, 973, 1009, 1009, 1019, 1019, 1040, 1040, 1044, 1044, 1107, 1107, 1140, 1140, 1652, 1652, 1662, 1662, 3580, 3580, 3620, 3620, 3647, 3647, 3658, 3658], "q = (0, 0, 1/2)": [66, 66, 79, 79, 94, 94, 97, 97, 106, 106, 107, 107, 115, 115, 122, 122, 125, 125, 135, 135, 143, 143, 147, 147, 166, 166, 175, 175, 187, 187, 189, 189, 213, 213, 228, 228, 267, 267, 270, 270, 290, 290, 293, 293, 328, 328, 332, 332, 353, 353, 354, 354, 403, 403, 408, 408, 422, 422, 423, 423, 464, 464, 472, 472, 487, 487, 491, 491, 527, 527, 529, 529, 561, 561, 563, 563, 613, 613, 619, 619, 632, 632, 634, 634, 683, 683, 684, 684, 731, 731, 746, 746, 974, 974, 976, 976, 1032, 1032, 1038, 1038, 1047, 1047, 1047, 1047, 1095, 1095, 1114, 1114, 1662, 1662, 1664, 1664, 3604, 3604, 3605, 3605, 3649, 3649, 3649, 3649], "q = (0, 1/2, 1/2)": [69, 69, 80, 80, 88, 88, 95, 95, 99, 99, 110, 110, 115, 115, 122, 122, 128, 128, 136, 136, 141, 141, 144, 144, 165, 165, 175, 175, 190, 190, 194, 194, 216, 216, 223, 223, 267, 267, 270, 270, 287, 287, 292, 292, 331, 331, 334, 334, 353, 353, 366, 366, 400, 400, 405, 405, 419, 419, 431, 431, 462, 462, 474, 474, 482, 482, 489, 489, 525, 525, 530, 530, 561, 561, 565, 565, 616, 616, 622, 622, 628, 628, 640, 640, 679, 679, 684, 684, 730, 730, 748, 748, 974, 974, 976, 976, 1026, 1026, 1040, 1040, 1043, 1043, 1051, 1051, 1094, 1094, 1116, 1116, 1660, 1660, 1661, 1661, 3603, 3603, 3604, 3604, 3649, 3649, 3650, 3650], "q = (1/2, 1/2, 1/2)": [74, 74, 81, 81, 94, 94, 96, 96, 102, 102, 102, 102, 116, 116, 122, 122, 125, 125, 132, 132, 141, 141, 142, 142, 167, 167, 176, 176, 191, 191, 191, 191, 215, 215, 226, 226, 265, 265, 268, 268, 288, 288, 294, 294, 332, 332, 333, 333, 356, 356, 361, 361, 399, 399, 405, 405, 419, 419, 432, 432, 466, 466, 471, 471, 482, 482, 489, 489, 526, 526, 530, 530, 561, 561, 565, 565, 616, 616, 619, 619, 633, 633, 638, 638, 680, 680, 684, 684, 734, 734, 742, 742, 974, 974, 976, 976, 1028, 1028, 1036, 1036, 1045, 1045, 1051, 1051, 1100, 1100, 1112, 1112, 1660, 1660, 1661, 1661, 3603, 3603, 3604, 3604, 3649, 3649, 3649, 3649], "q = (1/2, 0, 1/2)": [84, 84, 84, 84, 92, 92, 92, 92, 99, 99, 99, 99, 122, 122, 122, 122, 130, 130, 130, 130, 143, 143, 143, 143, 172, 172, 172, 172, 187, 187, 187, 187, 220, 220, 220, 220, 269, 269, 269, 269, 292, 292, 292, 292, 330, 330, 330, 330, 354, 354, 354, 354, 405, 405, 405, 405, 424, 424, 424, 424, 468, 468, 468, 468, 489, 489, 489, 489, 528, 528, 528, 528, 562, 562, 562, 562, 615, 615, 615, 615, 634, 634, 634, 634, 684, 684, 684, 684, 737, 737, 737, 737, 975, 975, 975, 975, 1033, 1033, 1033, 1033, 1048, 1048, 1048, 1048, 1105, 1105, 1105, 1105, 1663, 1663, 1663, 1663, 3604, 3604, 3604, 3604, 3649, 3649, 3649, 3649]}, "dispersion_cm-1": {"(ζ, 0, 0)": {"ζ = 0": [0, 0, 0, 44, 53, 79, 79, 85, 88, 99, 105, 106, 109, 113, 115, 121, 126, 131, "…", 3620, 3646, 3648, 3649, 3650], "ζ = 1/4*": [19, 21, 37, 48, 49, 79, 79, 84, 91, 94, 103, 109, 109, 115, 116, "…", 3620, 3647, 3648, 3649, 3650], "ζ = 1/2": [35, 35, 37, 37, 73, 73, 79, 79, 97, 97, 99, 99, 111, 111, 118, 118, 125, 125, 132, 132, 139, 139, 164, 164, 176, 176, 186, 186, 197, 197, "…", 1665, 1665, 3580, 3580, 3620, 3620, 3647, 3647, 3650, 3650]}, "(0, ζ, 0)": {"ζ = 0": [0, 0, 0, 44, 53, 79, 79, 86, 88, 99, 103, 106, 109, 113, 115, 122, 126, 131, "…", 3622, 3646, 3648, 3650, 3663], "ζ = 1/4*": [29, 32, 44, 56, 66, 69, 80, 81, 83, 96, 99, 100, 108, 112, 114, "…", 3621, 3647, 3648, 3653, 3662], "ζ = 1/2": [51, 51, 58, 58, 70, 70, 80, 80, 87, 87, 93, 93, 105, 105, 120, 120, 126, 126, 135, 135, 140, 140, 146, 146, 183, 183, 191, 191, 193, 193, "…", 1662, 1662, 3580, 3580, 3620, 3620, 3647, 3647, 3658, 3658]}, "(0, 0, ζ)": {"ζ = 0": [0, 0, 0, 44, 53, 79, 81, 85, 88, 99, 103, 106, 109, 113, 116, 121, 126, "…", 3620, 3647, 3648, 3649, 3650], "ζ = 1/4*": [42, 42, 47, 67, 81, 82, 91, 94, 95, 99, 107, 108, 110, 111, 117, "…", 3615, 3647, 3648, 3649, 3650], "ζ = 1/2": [66, 66, 79, 79, 94, 94, 97, 97, 106, 106, 107, 107, 115, 115, 122, 122, 125, 125, 135, 135, 143, 143, 147, 147, 166, 166, 175, 175, 187, 187, "…", 1664, 1664, 3604, 3604, 3605, 3605, 3649, 3649, 3649, 3649]}}, "density_of_states": {"bin_width_cm-1": 200, "percent_of_modes": [25, 19, 19, 13, 3, 10, 0, 0, 3, 0, 0, 0, 0, 0, 0, 0, 0, 1, 5]}, "mean_frequency_cm-1": 703, "mean_frequency_by_element_cm-1": {"Li": 434, "Zn": 187, "H": 1675, "P": 643, "O": 482}, "debye_temperature_of_the_mean_frequency_K": 1348, "widest_gap_cm-1": 1914, "branch_groups": [{"branches": 68, "range_cm-1": [0, 495], "kinetic_energy_percent": {"O": 53, "Zn": 17, "Li": 15}}, {"branches": 4, "range_cm-1": [513, 533], "kinetic_energy_percent": {"O": 78, "Li": 12}}, {"branches": 4, "range_cm-1": [553, 581], "kinetic_energy_percent": {"O": 64, "P": 25}}, {"branches": 8, "range_cm-1": [606, 641], "kinetic_energy_percent": {"O": 71, "P": 16}}, {"branches": 4, "range_cm-1": [659, 688], "kinetic_energy_percent": {"H": 79, "O": 11}}, {"branches": 4, "range_cm-1": [704, 800], "kinetic_energy_percent": {"H": 83, "O": 12}}, {"branches": 4, "range_cm-1": [970, 976], "kinetic_energy_percent": {"O": 97}}, {"branches": 8, "range_cm-1": [1002, 1051], "kinetic_energy_percent": {"O": 59, "P": 40}}, {"branches": 4, "range_cm-1": [1094, 1145], "kinetic_energy_percent": {"O": 59, "P": 39}}, {"branches": 4, "range_cm-1": [1652, 1665], "kinetic_energy_percent": {"H": 93}}, {"branches": 4, "range_cm-1": [3579, 3622], "kinetic_energy_percent": {"H": 96}}, {"branches": 4, "range_cm-1": [3646, 3663], "kinetic_energy_percent": {"H": 93}}], "zero_point_energy_meV_per_atom": 130.7, "vibrational_free_energy_meV_per_atom": {"50 K": 130, "100 K": 129, "200 K": 121, "298 K": 107, "600 K": 35, "1000 K": -108}, "vibrational_entropy_J_per_K_mol_atoms": {"50 K": 1.4, "100 K": 4.6, "200 K": 10.8, "298 K": 16.3, "600 K": 28.8, "1000 K": 39.6}, "isochoric_heat_capacity_J_per_K_mol_atoms": {"50 K": 2.8, "100 K": 6.5, "200 K": 11.9, "298 K": 15.3, "600 K": 20.1, "1000 K": 22.1}, "isochoric_specific_heat_at_298_K_J_per_g_K": 0.825, "mean_on_site_force_constant_N_per_m": {"Li": 84, "Zn": 196, "H": 281, "P": 1020, "O": 395}, "rms_displacement_along_one_axis_at_298_K_Å": {"Li": 0.133, "Zn": 0.112, "H": 0.273, "P": 0.099, "O": 0.138}, "rms_displacement_along_one_axis_at_0_K_Å": {"Li": 0.083, "Zn": 0.046, "H": 0.168, "P": 0.043, "O": 0.067}, "rms_displacement_by_axis_at_298_K_Å": {"Li": {"a": 0.137, "b": 0.133, "c": 0.13}, "Zn": {"a": 0.105, "b": 0.113, "c": 0.117}, "H": {"a": 0.216, "b": 0.241, "c": 0.346}, "P": {"a": 0.091, "b": 0.1, "c": 0.106}, "O": {"a": 0.133, "b": 0.133, "c": 0.147}}}, "ground_state": {"method": "r²SCAN", "program": "dft", "energy_above_hull_meV_per_atom": 11, "magnetic_order": "none"}, "notes_on_the_results": {"notes": ["The zone's boundary is listed only where a wave doubles the cell. The softest mode there has 42% of its kinetic energy on O, 36% on Zn and 17% on P. H moves furthest.", "The remaining notes are on the crystal's structure and ground state.", "Another structure of this formula, a measured one (COD 7028168) in space group Pca2_1, lies 5 meV per atom below the crystal."]}, "run_times": {"this_property": ["r²SCAN single point (40 atoms, 32 k-points): 32 s on 4 vCPUs (AMD EPYC).", "r²SCAN single point, 270 runs: from 9 s (40 atoms, 32 k-points) to 28 s (80 atoms, 16 k-points) on 16 vCPUs (AMD EPYC), summing to 85 min.", "r²SCAN DFPT permittivity and Born charges with their ground state (40 atoms, 45 k-points, further k-points of its own for the field's response): 29 s on 16 vCPUs (AMD EPYC).", "phonopy, phonon spectrum and thermal properties from given force constants (40 atoms): 10 s on 4 vCPUs (AMD EPYC).", "phonopy, phonon density of states from given force constants (40 atoms): 4 s on 4 vCPUs (AMD EPYC).", "phonopy, phonon dispersion from given force constants (40 atoms): 3 s on 4 vCPUs (AMD EPYC).", "Together these used 23 vCPU-hours."]}}